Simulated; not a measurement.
{"formula": "MnPd6Au12", "space_group": "R-3", "property": "relaxed structure and formation energy", "method": {"name": "r²SCAN", "program": "dft", "known_error": "On magnetic metals in our tests, it missed measured formation enthalpies by 0.08 eV per atom and volumes by 2% on average. Its competing phases and elements may have used any of our builds. Put on one zero, their energies agreed within 0.13 meV per atom in nine of ten, but about one magnetic run in fifty ended in another state."}, "notes": ["A learned potential took the relaxation's first steps, and DFT finished it. No distortion of lower symmetry was looked for, except any that an order of spins or orbitals brings, so the crystal may be unstable against one.", "The values with spin–orbit coupling rest on a further run, with no atom moved and the spins started along c. All the others leave it out.", "The hull is built from a list of measured and predicted phases of these elements, in the same method. Most of those were relaxed by a learned potential and then loosely by DFT, which in a few left the potential's cell as it was.", "In our tests the cohesive energies of 22 transition metals missed by 0.4 eV per atom on average, and a compound carries its elements' errors in proportion.", "The states at the Fermi level are averaged over about 0.1 eV.", "A label such as Au1 counts that element's sites, in the structure's order.", "The formation energy is relative to antiferromagnetic δ-Mn (lower in r²SCAN than its usual form), fcc Pd (ferromagnetic in r²SCAN, unlike the real metal; the moments lower that metal by about 10 meV per Pd atom) and fcc Au.", "Our list of phases has no other structure of this formula, so none was compared.", "r²SCAN can give a metal moments that are too large, or that the real one lacks, and can choose the wrong order."], "structure": {"cell": {"a": 9.756, "c": 11.756}, "sites": [["Mn", "3a", 0, 0, 0], ["Pd", "18f", 0.0336, 0.4435, 0.706], ["Au", "18f", 0.0374, 0.1847, 0.8101], ["Au", "18f", 0.065, 0.8445, 0.4137]], "relaxed_in": "r²SCAN", "before_relaxation": {"source": "a calculated one from the Alexandria database", "space_group": "R-3", "cell": {"a": 9.814, "c": 11.938}, "sites": [["Mn", "3a", 0, 0, 0], ["Pd", "18f", 0.0345, 0.4439, 0.706], ["Au", "18f", 0.0368, 0.1847, 0.8105], ["Au", "18f", 0.0649, 0.845, 0.4134]]}}, "values": {"formation_energy_eV_per_atom": -0.102, "energy_above_hull_meV_per_atom": 60, "cohesive_energy_eV_per_atom": 3.73, "band_gap_eV": 0.0, "states_at_fermi_level_per_eV_per_atom": 0.27, "unenhanced_sommerfeld_coefficient_mJ_per_K2_per_mol_of_atoms": 0.63, "density_g_per_cm3": 15.72, "volume_Å3_per_atom": 17.0, "magnetic_order": "antiferromagnetic", "kind_of_order_is_decided_in_this_method": true, "net_moment_μB_per_formula_unit": 0.0, "formation_energy_with_spin_orbit_eV_per_atom": -0.103, "band_gap_with_spin_orbit_eV": 0.0, "states_at_fermi_level_with_spin_orbit_per_eV_per_atom": 0.28, "dimensions_of_bonding": 3, "is_polar": false, "nearest_neighbours_Å": {"Mn–Pd": 2.67, "Au–Au": 2.78, "Mn–Au": 2.78}, "neighbours": {"Mn": "6 Pd at 2.67 Å and 6 Au at 2.78 Å [icosahedron]", "Pd": "1 Mn at 2.67 Å, 2 Pd at 2.79 Å and 9 Au at 2.80 to 2.98 Å [distorted icosahedron]", "Au1": "1 Mn at 2.78 Å, 6 Au at 2.78 to 3.35 Å and 5 Pd at 2.82 to 2.98 Å", "Au2": "8 Au at 2.78 to 3.35 Å and 4 Pd at 2.80 to 2.85 Å"}, "lowest_mixture_of_other_formulas": [{"formula": "Pd3Au8", "space_group": "C2/m", "share_of_atoms": 0.647, "formation_energy_eV_per_atom": -0.099, "structure_is_from": "Alexandria"}, {"formula": "MnPd3Au2", "space_group": "Cmmm", "share_of_atoms": 0.204, "formation_energy_eV_per_atom": -0.315, "structure_is_by_analogy": true}, {"formula": "MnPd2Au5", "space_group": "Pbam", "share_of_atoms": 0.149, "formation_energy_eV_per_atom": -0.232, "structure_is_from": "OQMD"}], "energy_above_that_mixture_meV_per_atom": 60}, "run_times": {"relaxation_and_ground_state": ["The learned potential PET-OMat, first guess at the structure, which DFT may not use (19 atoms): 10 s on 4 vCPUs (AMD EPYC).", "r²SCAN single point (19 atoms, 32 k-points, spin-polarised): 41 s on 4 vCPUs (Intel Xeon).", "r²SCAN single point, 7 runs (spin-polarised): from 20 s (19 atoms, 108 k-points, light settings) to 2.1 min (38 atoms, 64 k-points, light settings) on 16 vCPUs (Intel Xeon), summing to 7.1 min.", "r²SCAN relaxation, 3 runs (spin-polarised): from 67 s (19 atoms, 250 k-points, 4 steps) to 2.6 min (38 atoms, 5×5×5 k-mesh, 5 steps) on 16 vCPUs (Intel Xeon), summing to 5.8 min.", "r²SCAN single point with band energies (38 atoms, 5×5×5 k-mesh, bands at 80 k-points, spin-polarised): 3.2 min on 16 vCPUs (Intel Xeon).", "r²SCAN single point with density of states (38 atoms, 3×3×3 k-mesh, 6×6×6 k-mesh for the density of states, spin-polarised): 86 s on 16 vCPUs (Intel Xeon).", "r²SCAN+SOC single point with density of states (38 atoms, 3×3×3 k-mesh, 6×6×6 k-mesh for the density of states): 3.3 min on 16 vCPUs (AMD EPYC).", "Together these used 5.6 vCPU-hours."]}}